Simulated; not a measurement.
{"formula": "Zr3NiRhAuZn3", "space_group": "P-6", "property": "Bader charges", "method": {"name": "r²SCAN, with Bader's analysis of the density", "program": "our DFT code", "known_error": "In our tests on over 100 crystals, our DFT code's and VASP's mean charges of an element differed by 0.01 e in the median, and by about 0.3 e at most, in perchlorates, where our DFT code's match a calculation with all the electrons."}, "notes": ["A Bader charge is not an oxidation state: in a salt it's usually smaller, and in an alloy it also counts how the atoms share the space.", "Our own script averages the atoms' charges, and gives any maximum of the density on a bond between two like atoms of a non-metal or metalloid to those atoms.", "Electrons between the atoms, as in an electride, count as an atom's unless the density has a maximum there.", "The values leave out spin–orbit coupling."], "values": {"mean_charges_e": {"Zr": 1.6, "Ni": -1.3, "Rh": -1.69, "Au": -1.28, "Zn": -0.17}, "mean_basin_volumes_Å3": {"Zr": 14.3, "Ni": 18.0, "Rh": 22.2, "Au": 22.6, "Zn": 15.1}}, "structure": {"cell": {"a": 7.142, "c": 3.42}, "sites": [["Zr", "3j", 0.0741, 0.3316, 0], ["Ni", "1b", 0, 0, 0.5], ["Rh", "1d", "1/3", "2/3", 0.5], ["Au", "1e", "2/3", "1/3", 0], ["Zn", "3k", 0.3865, 0.3243, 0.5]], "relaxed_in": "r²SCAN", "starting_structure": "a calculated one from the Open Quantum Materials Database"}, "ground_state": {"method": "r²SCAN", "program": "our DFT code", "energy_above_hull_meV_per_atom": 8, "magnetic_order": "none"}, "run_times": {"this_property": ["Our DFT code, r²SCAN single point with Bader charges (9 atoms, 735 k-points): 38 s on 4 vCPUs (AMD EPYC)."]}}